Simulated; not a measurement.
{"formula": "Sn3SbAs2", "space_group": "Fmm2", "property": "Mössbauer parameters", "of": {"nucleus": "119Sn"}, "method": {"name": "r²SCAN+rVV10", "program": "dft", "known_error": "In our tests its isomer shifts missed 27 measured ones by 0.12 mm/s on average, and its splittings were typically a quarter off, and too large for tin(II)."}, "notes": ["The parameters are for atoms at rest. Velocities are for the γ ray of 23.87 keV. The splitting has the sign of eQVzz, for the excited level's tabulated quadrupole moment Q of −132 mb (Stone, IAEA, INDC(NDS)-0833, 2021). A site's number counts its element's sites in the structure's order.", "The isomer shift is against CaSnO₃ or SnO₂, from the density at the nucleus by a straight line that is fitted to the measured shifts of 27 sites. How well it ranks similar crystals hasn't been tested.", "Spin–orbit coupling is left out, which can move the gradients at and beside Sn and Sb. In our tests it moved some heavy elements' by next to nothing, and Bi's in Bi₂Se₃ by over half."], "structure": {"cell": {"a": 5.759, "b": 17.122, "c": 6.389}, "sites": [["Sn", "4a", 0, 0, 0], ["Sn", "8c", 0, 0.1726, 0.4673], ["Sb", "4a", 0, 0, 0.5514], ["As", "8c", 0, 0.1675, 0.0449]], "relaxed_in": "r²SCAN+rVV10", "starting_structure": "a calculated one from the Alexandria database"}, "values": {"sites": {"Sn1": {"isomer_shift_mm_per_s": 2.47, "quadrupole_splitting_mm_per_s": -0.6, "Vzz_1e21_V_per_m2": 7.25, "asymmetry": 0.17, "Vzz_axis": "along b (towards a neighbouring As)"}, "Sn2": {"isomer_shift_mm_per_s": 2.46, "quadrupole_splitting_mm_per_s": -0.52, "Vzz_1e21_V_per_m2": 5.88, "asymmetry": 0.6, "Vzz_axis": "along a (towards a neighbouring As)"}}, "mean_isomer_shift_mm_per_s": 2.47}, "ground_state": {"method": "r²SCAN+rVV10", "program": "dft", "energy_above_hull_meV_per_atom": 22, "magnetic_order": "none"}, "notes_on_the_results": {"notes": ["By Löwdin's projections, Sn1's valence shell holds 1.56 s and 2.31 p electrons, of which the p orbital along the axis of Vzz holds 0.72 electrons, and the two across it 0.80 each on average; Sn2's valence shell holds 1.56 s and 2.18 p electrons, of which the p orbital along the axis of Vzz holds 0.70 electrons, and the two across it 0.74 each on average. These counts move charge from anions to cations, so they compare only between sites with like neighbours, and to about 0.03 electron. In our tests an imbalance of under 0.2 electron followed the gradient poorly. In a few test crystals an s electron was worth about +3.6 mm/s of shift, and a p electron −0.4."]}, "run_times": {"this_property": ["r²SCAN+rVV10 single point with electric field gradients, 2 runs (6 atoms): 17 s (1,296 k-points) and 24 s (2,700 k-points) on 16 vCPUs (AMD EPYC).", "r²SCAN+rVV10 single point (6 atoms, 576 k-points): 28 s on 4 vCPUs (AMD EPYC).", "Together these used 13 vCPU-minutes."]}}